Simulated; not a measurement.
{"material": "amorphous Sb₄₇Se₂₉Te₂₄", "family": "infrared chalcogenide glasses", "design": {"base": "Sb", "second": "Te", "second_percent": 24, "third": "Se", "third_percent": 29, "fourth": null, "fourth_percent": 0}, "nominal_atomic_percent": {"Sb": 47.0, "Se": 29.0, "Te": 24.0}, "method": "One cell of this glass, which learned potentials quenched from the melt and DFT then relaxed. One cell's values scatter about the glass's. The melts were cooled under a load, which was chosen to bring six trial glasses near their measured densities. So fast a quench leaves more disorder than a real glass has, and the composition may really crystallise or unmix. VASP then calculated the cells in r²SCAN+rVV10 at one k-point, without spin. A learned potential proposes how the ions follow a strain or a field, and directions in which it slides are pinned. That can leave one cell's modulus a fifth too high. The moduli are Voigt's averages, an upper bound. Neighbours are counted within 0.4 Å of the sum of their covalent radii but not across four-membered rings, and their means are over the atoms. The mean bond length averages each kind of bond's median. The formation energy is from the elements' crystals and molecules, with no correction. The electrons' responses are plain r²SCAN's. The spectrum is of independent electrons on a finer mesh, with the empty bands raised by HSE06's shift. Tauc's line is fitted where α is 100,000 to 400,000 per cm. The index is at 1550 nm, from that spectrum alone. The index leaves out the defects' absorption, below the Tauc gap or under 0.25 eV in r²SCAN. A nearly gapless cell's index can be a fifth from the others'.", "check_against_measurements": {"summary": "Against measurements on chalcogenide films and glasses, this method's mean error, and its root-mean-square error in a change, were: density 3% low and 4% (32 cases, and 1 with no value); Young's modulus 14% low and 20% (32 cases); index 7% high and 11% (18 cases); dielectric constant κ 4% high and 24% (8 cases, and 2 with no value); Tauc gap 22% low and 29% (27 cases). Over amorphous materials of all sorts, they were 1% high and 2% for 50 bond lengths, and 1% high and 13% for 53 coordination numbers. Between like materials the Tauc gap did no better than predicting no change. There were too few cases to judge dielectric constant κ. No formation energy or thermal conductivity was compared.", "properties": {"density": {"bar": "met", "least_change_taken_as_resolved": "10%"}, "Young's modulus": {"bar": "missed, with an error in a change of 20%, against a bar of 13% and 44% for predicting no change", "least_change_taken_as_resolved": "22%"}, "refractive index": {"bar": "missed, with an error in a change of 11%, against a bar of 3.5% and 22% for predicting no change", "least_change_taken_as_resolved": "13%"}, "mean bond length": {"bar": "missed, with an error in a change of 2.7% among films, against a bar of 2% and 22% for predicting no change", "least_change_taken_as_resolved": "4%"}, "mean coordination number": {"bar": "missed, with an error in a change of 13% (15% among films), against a bar of 10% and 69% for predicting no change", "least_change_taken_as_resolved": "17%"}}, "failed": {"Tauc gap, between like materials": "an error in a change of 29%, against a bar of 9% and 24% for predicting no change"}}, "atoms_in_the_cell": {"Sb": 48, "Se": 29, "Te": 24}, "density_g_per_cm3": 5.616, "youngs_modulus_gpa": 22.834, "mean_coordination": 2.653, "mean_bond_length_angstrom": 2.792, "formation_energy_ev_per_atom": -0.062, "bulk_modulus_gpa": 19.864, "shear_modulus_gpa": 8.726, "failures": [], "structure_from_the_learned_potential": {"cubic_cell_side_angstrom": 14.7, "positions_angstrom": {"Sb": [[5.571, 2.36, 3.394], [8.407, 2.563, 2.882], [7.085, 10.64, 4.211], [1.247, 10.643, 6.488], [5.949, 3.146, 10.21], [8.254, 7.315, 5.749], [10.168, 6.82, 2.412], [1.117, 6.929, 11.33], [5.091, 4.628, 1.65], [0.633, 5.467, 0.228], [9.815, 7.757, 9.115], [8.702, 2.108, 10.471], [1.793, 14.366, 8.32], [5.185, 4.792, 7.806], [9.759, 7.384, 13.115], [13.213, 12.368, 4.332], [13.565, 10.236, 13.618], [2.76, 7.597, 6.957], [9.229, 3.913, 8.141], [12.952, 3.736, 6.624], [5.27, 0.168, 1.42], [4.787, 12.838, 3.46], [2.004, 13.899, 3.697], [1.901, 4.537, 4.367], [11.809, 10.125, 7.649], [13.951, 7.067, 9.042], [12.767, 3.753, 12.296], [10.231, 10.137, 1.442], [0.39, 3.371, 10.49], [1.843, 1.473, 12.108], [11.022, 13.986, 12.832], [13.612, 6.17, 2.593], [7.755, 12.548, 10.53], [4.766, 12.926, 10.739], [5.285, 0.512, 7.153], [1.802, 8.158, 0.705], [11.264, 14.133, 8.741], [5.959, 8.477, 8.93], [9.472, 13.741, 3.649], [11.243, 1.392, 3.744], [9.288, 3.317, 0.122], [11.325, 1.193, 0.407], [2.614, 3.457, 8.172], [7.081, 10.485, 12.638], [13.66, 11.045, 9.67], [2.49, 12.385, 14.13], [5.53, 9.483, 0.606], [6.215, 5.004, 12.391]], "Se": [[1.173, 6.971, 3.689], [0.818, 11.683, 3.16], [1.445, 9.624, 13.199], [4.998, 13.006, 13.425], [10.554, 6.789, 6.77], [0.956, 5.143, 7.061], [9.376, 9.257, 4.439], [8.83, 5.325, 4.022], [12.882, 8.792, 10.773], [14.677, 12.89, 7.048], [8.403, 0.275, 1.533], [6.482, 14.315, 5.078], [3.48, 11.008, 1.47], [10.949, 1.971, 6.301], [10.911, 12.111, 10.342], [8.893, 4.7, 12.342], [8.168, 9.658, 8.114], [7.713, 8.133, 11.685], [1.304, 9.849, 8.96], [2.617, 3.837, 1.81], [4.095, 7.375, 14.434], [3.36, 6.713, 9.34], [7.875, 5.926, 9.173], [4.115, 1.291, 10.549], [11.171, 4.991, 0.817], [13.66, 6.269, 12.976], [13.658, 0.199, 3.956], [4.815, 9.356, 6.822], [11.625, 1.118, 11.103]], "Te": [[11.52, 12.661, 1.927], [13.816, 3.465, 3.761], [13.956, 12.961, 14.098], [2.354, 0.221, 1.038], [8.074, 14.25, 12.746], [4.635, 10.062, 11.034], [13.93, 1.713, 8.365], [10.635, 12.388, 6.411], [4.387, 5.926, 5.209], [3.986, 12.647, 7.613], [2.965, 1.748, 5.895], [2.565, 4.724, 12.443], [7.081, 3.164, 6.365], [10.203, 10.466, 13.367], [7.99, 7.259, 0.616], [8.447, 0.077, 8.491], [13.618, 9.179, 5.704], [7.661, 11.579, 1.606], [5.463, 8.54, 3.305], [11.937, 5.196, 9.665], [1.09, 13.6, 11.017], [5.646, 2.91, 14.178], [13.927, 2.256, 14.536], [13.334, 9.217, 1.566]]}}, "structure_relaxed_by_dft": {"cubic_cell_side_angstrom": 14.904, "positions_angstrom": {"Sb": [[5.691, 2.366, 3.334], [8.584, 2.534, 2.898], [7.386, 10.91, 4.166], [1.254, 10.906, 6.706], [5.975, 3.314, 10.268], [8.272, 7.433, 5.71], [10.025, 6.93, 2.239], [0.934, 6.867, 11.238], [5.192, 4.837, 1.664], [0.599, 5.477, 0.287], [9.847, 7.924, 9.05], [8.715, 2.215, 10.493], [1.791, 14.54, 8.542], [5.233, 5.006, 7.778], [9.93, 7.196, 13.168], [13.471, 12.629, 4.601], [14.034, 10.367, 13.791], [2.642, 7.68, 6.942], [9.352, 4.055, 8.208], [13.026, 3.815, 6.614], [5.459, 0.152, 1.372], [4.924, 13.088, 3.482], [2.202, 14.206, 3.693], [1.982, 4.549, 4.407], [11.982, 10.185, 7.702], [13.745, 7.085, 9.134], [12.953, 3.716, 12.498], [10.499, 10.233, 1.468], [0.255, 3.582, 10.501], [2.119, 2.203, 12.321], [11.326, 14.325, 13.072], [13.739, 6.167, 2.616], [8.111, 12.656, 10.95], [4.687, 13.022, 11.02], [5.267, 0.626, 7.234], [1.769, 8.177, 0.821], [11.208, 14.271, 8.907], [5.914, 8.62, 8.948], [9.715, 13.793, 3.808], [11.437, 1.287, 3.831], [9.404, 3.283, 0.178], [11.509, 1.247, 0.485], [2.658, 3.694, 8.286], [7.675, 10.528, 12.903], [13.767, 11.076, 9.85], [2.591, 12.439, 14.392], [5.549, 9.653, 0.659], [6.372, 5.201, 12.476]], "Se": [[1.125, 6.956, 3.702], [0.965, 11.925, 3.61], [1.592, 9.536, 13.426], [5.218, 12.931, 13.559], [10.558, 6.788, 6.689], [0.969, 5.223, 7.029], [9.527, 9.353, 4.45], [8.505, 5.558, 3.784], [12.949, 8.834, 10.954], [14.789, 13.067, 7.374], [8.539, 0.163, 1.726], [6.426, 14.753, 5.085], [3.504, 11.136, 1.602], [11.068, 2.03, 6.313], [10.647, 12.196, 10.478], [8.972, 4.765, 12.382], [8.14, 9.733, 8.039], [8.173, 8.323, 11.564], [1.08, 9.915, 9.145], [2.81, 3.813, 1.86], [4.132, 7.401, 14.9], [3.216, 6.827, 9.344], [7.943, 6.035, 9.147], [4.248, 1.432, 10.904], [11.211, 5.105, 0.765], [13.888, 6.223, 13.183], [13.876, 0.254, 4.084], [4.651, 9.548, 6.931], [11.728, 1.169, 11.207]], "Te": [[11.811, 12.751, 2.111], [13.96, 3.466, 3.881], [14.552, 12.835, 0.086], [2.524, 0.116, 0.937], [8.512, 14.384, 13.186], [4.916, 10.168, 11.167], [13.99, 1.874, 8.497], [10.711, 12.476, 6.569], [4.355, 6.113, 5.175], [3.977, 12.96, 7.571], [2.802, 1.733, 6.174], [2.783, 4.93, 12.645], [7.136, 3.395, 6.362], [10.574, 10.458, 13.589], [7.954, 7.286, 0.312], [8.52, 0.175, 8.503], [13.823, 9.457, 5.734], [7.879, 11.693, 1.49], [5.631, 8.845, 3.385], [11.786, 5.358, 10.159], [1.817, 13.452, 11.262], [5.847, 3.172, 14.382], [14.052, 2.349, 14.897], [13.378, 9.032, 1.338]]}}, "run_times": ["melt and quench on a learned NEP in LAMMPS, and an anneal on PET-MAD-S 1.6, 6 runs (99 to 101 atoms): 1,007 to 1,453 s each on 4 vCPUs (AMD EPYC).", "r²SCAN+rVV10 relaxation in VASP, 6 runs (99 to 101 atoms): 588 to 1,195 s each on 16 vCPUs (AMD EPYC).", "r²SCAN response to a field in VASP, 4 runs (99 to 101 atoms): 1,924 to 4,739 s each on 16 vCPUs (AMD EPYC).", "r²SCAN+rVV10 force constants in VASP, 3 runs (99 to 101 atoms): 537 to 753 s each on 16 vCPUs (AMD EPYC, Intel Xeon).", "r²SCAN+rVV10 elastic constants in VASP, 6 runs (99 to 101 atoms): 821 to 1,932 s each on 16 vCPUs (AMD EPYC, Intel Xeon).", "HSE06 levels in VASP, 4 runs (99 to 101 atoms): 165 to 241 s each on 16 vCPUs (AMD EPYC, Intel Xeon).", "r²SCAN optical spectrum in VASP, 4 runs (99 to 101 atoms): 415 to 930 s each on 16 vCPUs (AMD EPYC, Intel Xeon)."]}